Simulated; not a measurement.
{"material": "amorphous SiO₂/largely crystalline HfO₂ with an oxide layer of 75% Ba and 25% W", "family": "dipole layers between amorphous silica and largely crystalline hafnia", "design": {"dopant": "W", "codopant": "Ba", "share": 75}, "added_cations_1e14_per_cm2": {"Ba": 5.44, "W": 1.81}, "method": "Learned potentials made this structure. NEP89 quenched the two films, and PET-MAD relaxed them, and then, with every mass set to 25 u, melted the middle of the stack at 5000 K, held it at 3200 K for 4.5 ps, cooled it to 1400 K in 9 ps and then to 100 K, and relaxed it. r²SCAN at 500 eV (PAW, Γ point, dipole correction) then relaxed it for up to 12 steps, towards 0.12 eV/Å. Atoms tagged 0 stayed where the potentials put them, and those tagged 2 moved as one body. The undoped stacks' and crystalline oxides' values were calculated beforehand in the DFT code, with the same PAW files. A threshold shift is the vacuum step of a blank, which is the same stack with a layer of HfO₂, less this stack's.", "check_against_measurements": "This method missed its check: for six elements, differences between mean shifts were 0.32 V off, where 0.25 was allowed and predicting no change gives 0.44. That supports a large change's direction, and not its size. The other quantities are unchecked. No measured shift was compared for Ba. No measured shift was compared for W.", "limits": "There is no silicon channel, gate metal or fixed charge, and the layer was put at the interface by hand. The potentials have no explicit long-range electrostatics. PET-MAD's energies favour large dipoles more than r²SCAN's do, so it probably exaggerates differences between layers. The slab's free faces can set its gap. The melt's height is fixed by an assumed volume for each oxide, which the added thickness mostly repeats.", "note": "This is one small glass. Its step scatters from glass to glass by 0.6 to 1.2 V, depending on the layer, so only the mean of many is a prediction. A state's shares are as the DFT code divides it among the atoms, and another division would give other shares.", "zero_of_the_shifts": "The blank only adds HfO₂ to HfO₂, which should shift nothing, yet its vacuum step lies 0.26 ± 0.05 V from that of the stack with no layer, for an unknown cause. So the zero of these shifts is unsure by about that much, and those from the blank were mostly more negative than the measured ones.", "threshold_shift_of_all_cells_V": {"mean": -1.109, "standard_error": 0.077, "cells": 126, "mean_from_the_stack_with_no_layer": -0.844}, "r2SCAN": {"vacuum_step_hafnia_less_silica_eV": 0.887, "slab_gap_eV": 3.26, "highest_filled_state_shares": {"O": 0.95, "Si": 0.0, "Hf": 0.04, "Ba": 0.0, "W": 0.0}, "lowest_empty_state_shares": {"O": 0.7, "Si": 0.26, "Hf": 0.0, "Ba": 0.03, "W": 0.0}, "threshold_shift_V": -2.309, "largest_force_left_eV_per_angstrom": 0.11, "dopants": {"Ba": {"effective_coordination_number": 5.43, "oxygen_bond_angstrom": 2.708, "share_of_its_oxygens_on_Si": 0.25, "share_of_its_oxygens_on_Hf": 0.58}, "W": {"effective_coordination_number": 4.2, "oxygen_bond_angstrom": 1.817, "share_of_its_oxygens_on_Si": 0.0, "share_of_its_oxygens_on_Hf": 0.56}}, "Si_O_Si_bridges": 46, "oxygens_on_one_Si": 4, "O_O_bonds": 0}, "structure_from_the_learned_potentials": {"cell_angstrom": [10.5, 10.5, 30.0], "elements": "O O Si O O O O O O Si Si O Si Si Si O O O Si O O O Si O O O Si Si O O Si O O O Si O Si O O Si O O O O O Si O Si O Si Si O O Si Si Si O O O O O Si O O O O Si Si O O O O Hf Hf O Hf O O Hf O Hf O O Hf Hf O Hf O Hf O O O O O O Hf O O O O O Hf O Hf O O Hf Hf O O Hf O O O O O O O O O Hf O O O O Hf O O Hf Hf Hf O O Hf O Hf Hf O O O O O Hf O Ba O Ba Ba O O O Ba O O Ba O W O Ba O W O O O", "tags": "10000100011111010100010000011110100100011101110110011100100100010010101011121212111122212122221111112211112121212221212212112212111122222222112211111111111111111111", "positions_angstrom": [[5.359, 4.283, 10.245], [2.27, 1.735, 8.447], [4.449, 5.534, 6.25], [8.019, 7.15, 5.257], [8.524, 3.012, 6.482], [9.997, 5.432, 10.378], [5.318, 6.712, 5.509], [0.569, 9.319, 8.697], [6.514, 10.289, 7.747], [2.964, 0.793, 9.547], [0.68, 7.957, 12.351], [5.792, 8.586, 9.761], [0.268, 3.416, 13.082], [2.716, 10.129, 11.975], [6.81, 8.898, 8.565], [0.455, 1.939, 13.707], [5.598, 1.404, 5.884], [8.327, 9.076, 9.218], [6.651, 0.181, 6.149], [6.735, 7.722, 7.455], [9.37, 0.597, 7.901], [3.747, 0.7, 12.733], [8.494, 4.187, 7.594], [1.124, 5.967, 8.373], [9.398, 8.479, 6.948], [2.342, 7.92, 7.226], [1.857, 1.486, 6.86], [9.466, 3.898, 10.285], [4.369, 1.269, 10.229], [1.777, 4.09, 12.928], [6.425, 3.853, 11.4], [7.057, 4.287, 8.295], [3.912, 5.679, 12.808], [2.818, 5.676, 6.156], [5.484, 4.293, 8.639], [9.782, 4.384, 13.902], [4.62, 2.615, 6.382], [8.17, 0.663, 5.713], [8.886, 5.684, 7.178], [5.338, 8.798, 11.286], [0.755, 7.645, 10.72], [5.778, 7.541, 12.174], [1.88, 10.378, 6.628], [9.725, 8.238, 12.924], [10.27, 3.058, 11.439], [0.904, 6.169, 9.992], [4.791, 5.529, 7.845], [2.361, 5.489, 12.401], [5.986, 10.259, 11.768], [1.972, 9.331, 7.861], [1.638, 6.504, 6.906], [7.911, 3.676, 10.784], [8.098, 9.304, 16.409], [5.428, 6.202, 13.081], [9.27, 1.555, 6.578], [6.573, 7.714, 5.835], [2.175, 5.505, 10.768], [0.367, 1.914, 6.301], [4.869, 4.063, 5.65], [5.917, 2.407, 12.041], [4.868, 2.918, 7.984], [9.285, 6.987, 6.296], [3.149, 9.836, 8.853], [6.424, 4.995, 12.535], [9.59, 3.572, 8.622], [6.321, 9.27, 5.363], [5.02, 1.1, 11.72], [9.541, 9.507, 8.204], [1.51, 9.391, 12.743], [3.066, 2.214, 6.062], [3.724, 8.972, 11.421], [0.346, 6.641, 5.904], [4.972, 4.159, 20.626], [8.477, 4.184, 20.623], [6.605, 6.537, 17.336], [3.214, 0.663, 23.206], [8.434, 0.242, 19.008], [8.464, 9.754, 22.727], [4.973, 9.521, 20.603], [6.713, 7.349, 24.74], [10.203, 1.593, 19.408], [10.211, 3.075, 20.9], [10.246, 5.646, 21.067], [6.702, 1.636, 19.35], [10.214, 5.91, 23.217], [3.21, 4.536, 24.69], [8.467, 3.246, 24.313], [6.716, 8.382, 20.854], [4.965, 8.497, 24.311], [10.308, 8.4, 20.762], [1.465, 7.026, 22.924], [4.962, 1.781, 22.92], [4.964, 7.028, 22.922], [3.212, 9.786, 24.674], [8.464, 8.003, 19.112], [8.442, 9.433, 20.591], [3.172, 5.61, 21.102], [6.718, 0.404, 21.025], [3.175, 8.368, 20.821], [8.608, 5.474, 19.087], [10.212, 7.348, 24.74], [3.214, 5.909, 23.217], [3.211, 0.383, 21.053], [1.436, 4.215, 20.568], [9.986, 1.264, 17.121], [10.215, 0.388, 21.047], [6.713, 5.913, 23.214], [3.239, 1.682, 19.029], [10.218, 2.096, 24.733], [4.945, 0.338, 19.051], [8.464, 8.5, 24.312], [4.884, 5.528, 19.185], [8.469, 4.505, 22.734], [1.468, 1.78, 22.915], [1.459, 9.752, 22.726], [6.729, 3.063, 20.85], [6.716, 9.792, 24.683], [5.104, 2.895, 18.93], [4.969, 9.753, 22.728], [10.219, 4.538, 24.691], [1.528, 9.57, 20.579], [3.214, 2.093, 24.74], [6.749, 5.588, 21.03], [8.398, 1.003, 14.873], [4.959, 4.502, 22.734], [4.963, 3.245, 24.315], [1.49, 0.367, 19.041], [6.714, 4.539, 24.685], [3.285, 6.875, 19.473], [6.782, 6.813, 19.304], [10.17, 6.892, 19.391], [5.009, 8.072, 19.102], [8.462, 7.029, 22.923], [10.216, 0.661, 23.207], [6.714, 2.099, 24.736], [1.464, 8.496, 24.311], [6.714, 0.663, 23.208], [3.216, 7.346, 24.743], [10.213, 9.79, 24.682], [8.465, 1.78, 22.92], [1.473, 5.579, 19.037], [3.18, 3.11, 20.581], [1.467, 3.245, 24.313], [1.464, 4.501, 22.732], [5.438, 8.52, 16.587], [1.982, 0.516, 10.823], [8.631, 6.631, 14.72], [10.352, 4.098, 16.967], [1.519, 8.045, 18.762], [1.21, 2.908, 18.904], [1.509, 6.735, 13.028], [4.811, 4.624, 16.789], [1.642, 8.521, 15.744], [3.172, 1.985, 17.106], [9.299, 0.404, 12.519], [3.394, 6.916, 17.346], [1.592, 7.142, 16.833], [5.801, 6.497, 14.588], [1.708, 0.695, 15.665], [1.686, 5.641, 15.882], [8.349, 0.548, 16.578], [6.852, 1.359, 17.146], [8.504, 2.784, 19.024], [10.273, 6.806, 17.219]]}, "structure_after_r2SCAN": {"cell_angstrom": [10.5, 10.5, 30.0], "elements": "O O Si O O O O O O Si Si O Si Si Si O O O Si O O O Si O O O Si Si O O Si O O O Si O Si O O Si O O O O O Si O Si O Si Si O O Si Si Si O O O O O Si O O O O Si Si O O O O Hf Hf O Hf O O Hf O Hf O O Hf Hf O Hf O Hf O O O O O O Hf O O O O O Hf O Hf O O Hf Hf O O Hf O O O O O O O O O Hf O O O O Hf O O Hf Hf Hf O O Hf O Hf Hf O O O O O Hf O Ba O Ba Ba O O O Ba O O Ba O W O Ba O W O O O", "tags": "10000100011111010100010000011110100100011101110110011100100100010010101011121212111122212122221111112211112121212221212212112212111122222222112211111111111111111111", "positions_angstrom": [[5.389, 4.238, 10.236], [2.27, 1.735, 8.447], [4.449, 5.534, 6.25], [8.019, 7.15, 5.257], [8.524, 3.012, 6.482], [10.037, 5.346, 10.413], [5.318, 6.712, 5.509], [0.569, 9.319, 8.697], [6.514, 10.289, 7.747], [2.949, 0.785, 9.56], [0.742, 7.778, 12.343], [5.771, 8.558, 9.711], [0.468, 3.103, 12.931], [2.718, 10.04, 11.951], [6.81, 8.898, 8.565], [0.733, 1.604, 13.444], [5.598, 1.404, 5.884], [8.328, 9.08, 9.213], [6.651, 0.181, 6.149], [6.735, 7.722, 7.455], [9.37, 0.597, 7.901], [3.759, 0.601, 12.707], [8.494, 4.187, 7.594], [1.124, 5.967, 8.373], [9.398, 8.479, 6.948], [2.342, 7.92, 7.226], [1.857, 1.486, 6.86], [9.503, 3.815, 10.29], [4.353, 1.252, 10.228], [1.935, 3.841, 12.715], [6.464, 3.769, 11.375], [7.057, 4.287, 8.295], [3.992, 5.538, 12.619], [2.818, 5.676, 6.156], [5.484, 4.293, 8.639], [9.991, 3.983, 13.838], [4.62, 2.615, 6.382], [8.17, 0.663, 5.713], [8.886, 5.684, 7.178], [5.336, 8.741, 11.247], [0.822, 7.565, 10.69], [5.807, 7.459, 12.064], [1.88, 10.378, 6.628], [9.794, 8.059, 12.89], [10.356, 2.88, 11.301], [0.935, 6.086, 9.993], [4.791, 5.529, 7.845], [2.438, 5.298, 12.29], [5.983, 10.198, 11.719], [1.972, 9.331, 7.861], [1.638, 6.504, 6.906], [7.947, 3.565, 10.762], [8.386, 8.732, 15.981], [5.466, 6.115, 12.967], [9.27, 1.555, 6.578], [6.573, 7.714, 5.835], [2.228, 5.38, 10.658], [0.367, 1.914, 6.301], [4.869, 4.063, 5.65], [5.911, 2.348, 12.026], [4.868, 2.918, 7.984], [9.285, 6.987, 6.296], [3.149, 9.836, 8.853], [6.514, 4.924, 12.484], [9.59, 3.572, 8.622], [6.321, 9.27, 5.363], [5.02, 1.039, 11.708], [9.541, 9.507, 8.204], [1.573, 9.222, 12.721], [3.066, 2.214, 6.062], [3.73, 8.908, 11.36], [0.346, 6.641, 5.904], [5.422, 3.5, 20.15], [8.923, 3.528, 20.133], [7.075, 6.007, 16.835], [3.674, -0.032, 22.713], [8.837, -0.415, 18.468], [8.923, 9.06, 22.234], [5.425, 8.844, 20.15], [7.172, 6.655, 24.248], [10.664, 0.951, 18.915], [10.667, 2.404, 20.395], [10.699, 4.964, 20.565], [7.128, 0.991, 18.922], [10.673, 5.216, 22.724], [3.669, 3.842, 24.198], [8.927, 2.551, 23.821], [7.192, 7.705, 20.354], [5.425, 7.803, 23.818], [10.762, 7.723, 20.298], [1.925, 6.332, 22.432], [5.422, 1.087, 22.427], [5.424, 6.334, 22.43], [3.671, 9.092, 24.181], [8.943, 7.352, 18.619], [8.902, 8.771, 20.098], [3.634, 4.916, 20.613], [7.179, -0.284, 20.542], [3.617, 7.697, 20.383], [9.08, 4.811, 18.565], [10.672, 6.654, 24.247], [3.674, 5.215, 22.724], [3.659, -0.286, 20.535], [1.886, 3.542, 20.073], [10.361, 0.674, 16.694], [10.657, -0.29, 20.524], [7.173, 5.218, 22.721], [3.696, 1.004, 18.595], [10.677, 1.402, 24.241], [5.4, -0.363, 18.575], [8.924, 7.806, 23.819], [5.351, 4.87, 18.696], [8.928, 3.81, 22.241], [1.928, 1.086, 22.422], [1.919, 9.058, 22.234], [7.176, 2.398, 20.403], [7.176, 9.098, 24.19], [5.531, 2.225, 18.492], [5.429, 9.059, 22.235], [10.678, 3.844, 24.198], [1.972, 8.894, 20.084], [3.674, 1.398, 24.248], [7.219, 4.915, 20.521], [8.69, 0.516, 14.563], [5.419, 3.808, 22.242], [5.423, 2.551, 23.822], [1.934, -0.307, 18.518], [7.174, 3.845, 24.192], [3.734, 6.206, 19.047], [7.241, 6.169, 18.812], [10.637, 6.236, 18.929], [5.445, 7.395, 18.683], [8.922, 6.335, 22.43], [10.675, -0.033, 22.714], [7.173, 1.404, 24.244], [1.924, 7.802, 23.819], [7.173, -0.031, 22.716], [3.676, 6.652, 24.25], [10.673, 9.096, 24.189], [8.925, 1.086, 22.428], [1.938, 4.927, 18.538], [3.62, 2.442, 20.113], [1.926, 2.551, 23.82], [1.924, 3.807, 22.239], [5.631, 8.226, 16.343], [1.968, 0.444, 10.817], [8.695, 6.345, 14.845], [10.688, 3.503, 16.47], [1.984, 7.392, 18.324], [1.679, 2.243, 18.395], [1.548, 6.505, 12.934], [5.144, 4.025, 16.328], [2.249, 7.919, 15.359], [3.708, 1.238, 16.652], [9.497, 0.15, 12.262], [3.857, 6.279, 16.943], [2.089, 6.497, 16.388], [5.771, 6.405, 14.469], [2.016, 0.099, 15.414], [2.208, 5.007, 15.425], [8.686, -0.04, 16.247], [7.167, 0.758, 16.747], [8.923, 2.123, 18.557], [10.758, 6.224, 16.744]]}, "run_times": ["melt and quench of 2 cells with the learned potential PET-MAD, 64 runs (164 atoms): 1,806 to 5,911 s each on 4 vCPUs (AMD EPYC, Intel Xeon).", "r²SCAN relaxation, 127 runs (164 atoms): 127 to 850 s each on 16 vCPUs (AMD EPYC, Intel Xeon).", "HSE06 single point, 4 runs (164 atoms): 457 to 719 s each on 16 vCPUs (AMD EPYC)."]}